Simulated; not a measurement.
{"property": "adsorption energy beyond DFT", "adsorbate": "SiMe3Cl", "adsorbate_name": "chlorotrimethylsilane", "adsorbate_formula": "C3H9ClSi", "surface": "amorphous SiO₂ with 4.1 OH per nm²", "series": ["Adsorption of trimethylsilyl compounds, Me3SiX, on amorphous SiO₂ with 4.1 OH per nm², changing the group X", "Adsorption of the methylchlorosilanes on amorphous SiO₂ with 4.1 OH per nm², changing the number of Cl", "Adsorption of SiMe3Cl on hydroxylated amorphous oxides, changing the oxide", "Adsorption of SiMe3Cl on hydroxylated SiO₂, changing its form and face", "Adsorption of SiMe3Cl on the metals, nitrides and oxides that meet in selective deposition, changing the surface", "Adsorption of SiMe3Cl on amorphous SiO₂, changing how the surface is ended"], "definition": "The energy of the slab with one adsorbate, less those of the relaxed clean slab and the free adsorbate, so that a negative one means binding. It has no zero-point, thermal or spin–orbit term.", "slab": "The slab was cut from a glass that the learned potential PET-MAD-S 1.6 quenched from the melt, and that r²SCAN+rVV10 relaxed to zero stress. Its lower part is held, and the cut bonds there are capped with H or OH. That potential chose which silanols to condense, and annealed the top, and r²SCAN+rVV10 then chose among several forms. Its cell has 60 O, 29 Si and 12 H, and one adsorbate on one side, which is 0.69 per nm².", "structures": "A value beyond DFT is from single points on r²SCAN+rVV10's lattice and structures, and not at its own minimum. The structure with the adsorbate is the lowest found in which it stays whole, from poses that learned potentials proposed. No atom of it is within bonding distance of the surface. It accepts 2 hydrogen bonds.", "methods": {"RPA": "Exact exchange and the RPA's correlation on PBEsol's orbitals, with PAW, cutoffs of 570 eV for the orbitals and 200 eV for the response, and the DFT code's own corrections for that cutoff and for the mesh. It takes the whole slab, without spin, in a cell 24 Å high, with the Γ point, and the free adsorbate in a box. rSE adds renormalised single excitations.", "CCSD(T)-corrected": "The slab's value in RPA+rSE, plus CCSD(T)'s less RPA+rSE's on the slab's atoms that lie round the adsorbate, which are cut alike from the clean slab. With H on their 19 cut bonds they make a cluster of 5 separate pieces, H10O6Si5, H4O2Si, H4Si and 2 × H2O. CCSD(T) is MP2, extrapolated from triple- and quadruple-zeta sets with half of the counterpoise correction, plus its difference from MP2 in the smaller set, with frozen cores, frozen natural orbitals and a tolerance of 1 meV. The sets are correlation-consistent, with diffuse functions on Cl and O. The cluster's RPA is extrapolated like its MP2, and its functionals take the larger set.", "the functionals": "Plane-wave PAW DFT, with a dipole correction and Gaussian smearing of 0.01 eV, extrapolated to none. r²SCAN+rVV10 relaxed the slabs at a cutoff of 570 eV with the Γ point. rev-vdW-DF2, RPBE-D3, HSE06-D3 and ωB97M-V are self-consistent single points on those structures, at 510 eV (570 for ωB97M-V). D3 is the dftd3 library's, with zero damping for RPBE and Becke–Johnson damping for HSE06. The free adsorbate is in a box, at Γ, relaxed from a conformer that the learned potential OrbMol chose. The DFT code's cutoffs are the middle of a smooth edge, and its single points have its search for lower electronic states. The slab's runs have no spin, and that with the adsorbate was tested for a magnetic state."}, "known_errors": {"beyond DFT": "This sort of face and adsorbate is unchecked against measurements. Against 14 measured energies of small molecules on hydroxylated silica, CCSD(T)-corrected erred by 0.43 eV (79%) on average, nearly all by binding too strongly, which missed our marks; r²SCAN+rVV10 erred by 0.51 eV (95%) in the same cases. All but one set a powder against the best site of one patch of glass, which is a hollow or a strained Si. In tests of convergence alone, a finer mesh or a higher response cutoff moved the RPA by 0.01 eV (1%) on average. A larger cluster moved the corrected value by 0.01 eV (1%). It also keeps the difference between RPA+rSE in plane waves and in Gaussians, which was 0.02 eV (2%) on average and 0.09 eV at most.", "the functionals": "Against 14 measured energies of small molecules on hydroxylated silica, r²SCAN+rVV10 failed our check. It missed them by 0.51 eV on average (95% of their mean), mostly binding too strongly, and changes between like cases by 0.30 eV (326%). The other methods' errors in the energies were 83% in rev-vdW-DF2, 78% in RPBE-D3, 101% in HSE06-D3 and 93% in ωB97M-V. All but one of those cases set a powder against the best site of a small patch of glass, which has deep hollows and strained Si. They leave out additions across a Si–O bond, by a rule made after the first results. On quartz, the one crystal, r²SCAN+rVV10's error was 5%. None of those adsorbates had Cl or Si. In 76 adsorptions of molecules on silicon and, less often, its oxide and nitride, mostly weak ones, the mean differences from our values corrected to CCSD(T) were 8% (0.05 eV) for r²SCAN+rVV10, 10% for rev-vdW-DF2, 12% for ωB97M-V, 15% for RPBE-D3 and 17% for HSE06-D3. In 70 random cases, two searches that were at least as thorough as this one differed by over 0.05 eV in five (by up to 1.2 eV, or about 50%), and in a sixth only one of them found a minimum with the molecule whole. So a lower structure is missed in a few per cent or more. In 25 cases, 1.3 to 2 times the area moved the energy by 0.02 eV on average (1%), and 0.19 at most. In 27 cases on nine crystalline faces, a slab half as thick again moved it by 0.01 eV on average (1%) and 0.08 at most, but on rutile TiO₂(110) the thickness moved it by up to 0.3 eV (12%). "}, "notes": ["This is one patch of 1.5 nm² of one glass, whose sites differ from each other and from other patches'. It has strained small rings, and hollows about 5 Å deep.", "The energies here count from a higher, metastable form."], "adsorption_energy_eV": {"CCSD(T)-corrected": -0.74, "RPA+rSE": -0.78, "RPA": -0.61, "r²SCAN+rVV10": -0.83, "rev-vdW-DF2": -0.82, "RPBE-D3": -0.84, "HSE06-D3": -0.99, "ωB97M-V": -0.88}, "agreement": "All the methods agree on the sign.", "by_how_much_each_binds_more_than_that_CCSD(T)_value_percent": {"RPA+rSE": 5, "RPA": -18, "r²SCAN+rVV10": 12, "rev-vdW-DF2": 11, "RPBE-D3": 14, "HSE06-D3": 34, "ωB97M-V": 19}, "parts_of_RPA+rSE_eV": {"without_correlation": 0.45, "RPA_correlation": -1.06, "single_excitations": -0.17}, "the_cluster": {"adsorption_energy_on_it_alone_eV": {"r²SCAN+rVV10": -0.51, "ωB97M-V": -0.51, "Hartree–Fock": 0.22, "MP2": -0.47, "RPA": -0.36, "RPA+rSE": -0.5, "CCSD(T)": -0.46}, "the_slab's_CCSD(T)_value_with_r²SCAN+rVV10_in_place_of_RPA+rSE_eV": -0.79, "whole_counterpoise_correction_of_extrapolated_MP2_eV": 0.014, "largest_T1_diagnostic": 0.012, "structure": {"about": "In Å, with z along the outward normal. The cluster's last 19 H are its caps.", "adsorbate": ["Si 0.00 0.00 0.00", "C 0.62 -1.47 0.93", "H 1.65 -1.29 1.26", "H 0.00 -1.67 1.81", "H 0.64 -2.36 0.30", "C -0.25 1.52 1.04", "H 0.72 1.89 1.38", "H -0.73 2.31 0.46", "H -0.86 1.31 1.92", "C 0.95 0.37 -1.54", "H 0.57 1.25 -2.06", "H 1.99 0.56 -1.28", "H 0.94 -0.47 -2.24", "Cl -1.98 -0.56 -0.63"], "cluster": ["O 0.79 3.28 -4.55", "Si -2.03 -0.44 -4.48", "Si -1.32 -3.47 -4.00", "O -1.37 -1.83 -3.92", "O -1.63 0.85 -3.55", "Si -2.17 2.38 -3.40", "O -4.66 -1.93 -2.72", "O -3.67 2.39 -2.78", "Si 2.81 -4.51 -1.75", "Si -5.06 -3.07 -1.65", "Si -2.16 4.70 -1.77", "Si -4.19 2.86 -1.29", "O -3.19 4.02 -0.72", "O -1.37 3.41 -2.41", "O -4.19 -2.95 -0.31", "H -3.43 -2.35 -0.28", "O 3.98 -0.99 0.04", "H 4.28 -0.06 -0.08", "O -4.28 1.60 -0.28", "H -3.55 0.96 -0.24", "H 0.03 3.28 -5.14", "H 1.28 4.08 -4.36", "H -1.57 -0.21 -5.87", "H -3.52 -0.48 -4.57", "H -0.88 -3.93 -5.33", "H -2.70 -3.97 -3.78", "H -0.47 -4.10 -2.96", "H -1.96 3.02 -4.72", "H -4.82 -1.61 -3.61", "H 2.73 -4.47 -3.24", "H 1.53 -5.06 -1.24", "H 2.89 -3.13 -1.23", "H 3.87 -5.45 -1.31", "H -4.86 -4.43 -2.21", "H -6.50 -2.86 -1.35", "H -3.01 5.49 -2.70", "H -1.13 5.66 -1.29", "H -5.57 3.41 -1.38", "H 4.04 -1.54 -0.75"]}}, "run_times": ["r²SCAN+rVV10 and ωB97M-V on capped clusters or the free adsorbate, in a quadruple-zeta basis, in the DFT code (53 atoms): 15 s on one H200.", "r²SCAN+rVV10 and ωB97M-V on capped clusters or the free adsorbate, in a quadruple-zeta basis, in the DFT code (14 atoms): 4 s on 16 vCPUs (AMD EPYC).", "MP2 on capped clusters or the adsorbate, in triple- and quadruple-zeta bases, in the DFT code (53 atoms): 110 s on one H200.", "MP2 on capped clusters or the adsorbate, in triple- and quadruple-zeta bases, in the DFT code (14 atoms): 9 s on 16 vCPUs (AMD EPYC).", "the RPA on PBEsol's orbitals, for capped clusters or the adsorbate, in triple- and quadruple-zeta bases, in the DFT code (53 atoms): 144 s on one H200.", "the RPA on PBEsol's orbitals, for capped clusters or the adsorbate, in triple- and quadruple-zeta bases, in the DFT code (14 atoms): 10 s on 16 vCPUs (AMD EPYC).", "CCSD(T) on capped clusters or the free adsorbate, in a triple-zeta basis, in the DFT code (53 atoms): 41 s on one H200.", "CCSD(T) on capped clusters or the free adsorbate, in a triple-zeta basis, in the DFT code (14 atoms): 19 s on 16 vCPUs (AMD EPYC).", "the RPA on PBEsol's orbitals, in the DFT code, 2 runs (101 to 115 atoms): 68 to 87 s each on one H200.", "the RPA on PBEsol's orbitals, for the free adsorbate, in the DFT code (14 atoms): 30 s on one H200."]}